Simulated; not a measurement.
{"formula": "ScMgIr4Ga2", "space_group": "P4/mmm", "property": "relaxed structure and formation energy", "method": {"name": "r²SCAN", "program": "our DFT code", "known_error": "On alloys and other crystals with few anions or none in our tests, it missed measured formation enthalpies by 0.05 eV per atom and volumes by 1.5% on average. Its competing phases and elements may have used any of our builds. Put on one zero, their energies agreed within 0.13 meV per atom in nine of ten, but about one magnetic run in fifty ended in another state."}, "notes": ["A learned potential took the relaxation's first steps, and DFT finished it. No distortion of lower symmetry was looked for, except any that an order of spins or orbitals brings, so the crystal may be unstable against one.", "The values with spin–orbit coupling rest on a further run, with no atom moved. All the others leave it out. In our tests on six compounds, our DFT code and VASP differed by 0.01 eV per atom on average in the coupling's effect on the formation energy.", "The hull is built from a list of measured and predicted phases of these elements, in the same method. Most of those were relaxed by a learned potential and then loosely by DFT, which in a few left the potential's cell as it was.", "In our tests the cohesive energies of 22 transition metals missed by 0.4 eV per atom on average, and a compound carries its elements' errors in proportion.", "The states at the Fermi level are averaged over about 0.1 eV.", "A label such as Ga1 counts that element's sites, in the structure's order.", "The formation energy is relative to hcp Sc (ferromagnetic in r²SCAN, unlike the real metal; the moments lower that metal by about 40 meV per Sc atom), hcp Mg, fcc Ir and α-Ga.", "Our list of phases has no other structure of this formula, so none was compared."], "structure": {"cell": {"a": 4.347, "c": 6.148}, "sites": [["Sc", "1a", 0, 0, 0], ["Mg", "1d", 0.5, 0.5, 0.5], ["Ir", "4i", 0, 0.5, 0.2555], ["Ga", "1b", 0, 0, 0.5], ["Ga", "1c", 0.5, 0.5, 0]], "relaxed_in": "r²SCAN", "before_relaxation": {"source": "a calculated one from the Open Quantum Materials Database", "space_group": "P4/mmm", "cell": {"a": 4.376, "c": 6.215}, "sites": [["Sc", "1a", 0, 0, 0], ["Mg", "1d", 0.5, 0.5, 0.5], ["Ir", "4i", 0, 0.5, 0.2548], ["Ga", "1b", 0, 0, 0.5], ["Ga", "1c", 0.5, 0.5, 0]]}}, "values": {"formation_energy_eV_per_atom": -0.702, "energy_above_hull_meV_per_atom": 0, "cohesive_energy_eV_per_atom": 5.69, "band_gap_eV": 0.0, "states_at_fermi_level_per_eV_per_atom": 0.17, "unenhanced_sommerfeld_coefficient_mJ_per_K2_per_mol_of_atoms": 0.39, "density_g_per_cm3": 13.97, "volume_Å3_per_atom": 14.52, "magnetic_order": "none", "formation_energy_with_spin_orbit_eV_per_atom": -0.673, "band_gap_with_spin_orbit_eV": 0.0, "states_at_fermi_level_with_spin_orbit_per_eV_per_atom": 0.18, "dimensions_of_bonding": 3, "is_polar": false, "nearest_neighbours_Å": {"Ir–Ga": 2.64, "Mg–Ir": 2.64, "Sc–Ir": 2.68}, "neighbours": {"Sc": "8 Ir at 2.68 Å and 6 Ga at 3.07 Å", "Mg": "8 Ir at 2.64 Å and 6 Ga at 3.07 Å", "Ir": "2 Mg at 2.64 Å, 4 Ga (2 at 2.64 and 2 at 2.68 Å), 2 Sc at 2.68 Å and 6 Ir (1 at 3.01, 4 at 3.07 and 1 at 3.14 Å)", "Ga1": "8 Ir at 2.64 Å, 4 Mg at 3.07 Å and 2 Sc at 3.07 Å", "Ga2": "8 Ir at 2.68 Å, 4 Sc at 3.07 Å and 2 Mg at 3.07 Å"}, "lowest_mixture_of_other_formulas": [{"formula": "MgIr2Ga", "space_group": "Fm-3m", "share_of_atoms": 0.5, "formation_energy_eV_per_atom": -0.51, "structure_is_from": "the Materials Project"}, {"formula": "ScIr2Ga", "space_group": "Fm-3m", "share_of_atoms": 0.5, "formation_energy_eV_per_atom": -0.872, "structure_is_from": "the Materials Project"}], "energy_above_that_mixture_meV_per_atom": -11}, "notes_on_the_results": {"notes": ["The relaxed crystal is itself among the listed phases, one from OQMD.", "No lower state came from starting with parallel spins."]}, "run_times": {"relaxation_and_ground_state": ["The learned potential PET-MAD, first guess at the structure, which DFT may not use (8 atoms): 17 s on 4 vCPUs (AMD EPYC).", "Our DFT code, r²SCAN single point, 5 runs (8 atoms): from 6 s (256 k-points, light settings) to 11 s (720 k-points) on 4 vCPUs (AMD EPYC), summing to 44 s.", "Our DFT code, r²SCAN relaxation (8 atoms, 360 k-points, 4 steps): 14 s on 4 vCPUs (AMD EPYC).", "Our DFT code, r²SCAN relaxation (8 atoms, 720 k-points, 4 steps): 10 s on 16 vCPUs (AMD EPYC).", "Our DFT code, r²SCAN single point with band energies (8 atoms, 392 k-points, bands at 186 k-points): 16 s on 4 vCPUs (AMD EPYC).", "Our DFT code, r²SCAN single point with density of states (8 atoms, 245 k-points, 1,960-point k-mesh for the density of states): 14 s on 4 vCPUs (AMD EPYC).", "Our DFT code, r²SCAN+SOC single point with density of states (8 atoms, 245 k-points, 1,960-point k-mesh for the density of states): 19 s on 16 vCPUs (AMD EPYC).", "Together these used 15 vCPU-minutes."]}}